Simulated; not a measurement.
{"formula": "Eu3Mg5Si5", "space_group": "Pnma", "property": "orbital make-up of the electronic states", "method": {"name": "r²SCAN, with Löwdin's projections of the states", "program": "our DFT code", "known_error": "In our tests on 61 crystals, our DFT code and VASP agreed within 0.05 eV on a centre and 1 point on a share nine times in ten, but another choice of orbitals often changes a share by 10 to 60% of itself, and typically moves a centre by 0.1 eV, or by 0.3 for an early metal's d and 0.7 for a metal's p."}, "notes": ["Our DFT code projects the states on free atoms' orbitals, made orthogonal by Löwdin's method, and our own script averages over energy, so counts and shares are approximate.", "A shell's centre is the mean energy of the middle 80% of its filled states, over all its element's atoms, and its marks are the means around their 10% and 90% points. Its count includes its share of the bonds, so a formally empty shell has one too.", "Energies are from the Fermi level, and states are counted down to −12 eV, or −17 for Eu 5d and Si 3p. A shell may have gaps between its marks, so its centre is a mean and needn't be a level. Weight in a distant band can pull a mark far out, and the centre too.", "Densities of states are of both spins, and are converged to about 5%, except beside narrow peaks and in dips. Those at the Fermi level are averaged over about 0.1 eV, so beside a steep edge they take in its tail.", "The rest of the states lies in shells that aren't named, such as most elements' outer s, or in no orbital, as between the atoms. Most metals' empty p shells aren't projected on, so their neighbours' counts and shares take in part of that weight.", "The d shell of Eu is wide enough to take in part of the neighbours' states, so its weight in the filled states and at the Fermi level can be too high.", "These states are calculated without spin–orbit coupling, which would split Eu 4f.", "The remaining notes are on the crystal's structure and ground state.", "r²SCAN puts Eu's filled 4f levels too high, which narrows the gap of a compound of divalent Eu or closes it, and its volume can be 5% too small.", "r²SCAN can choose the wrong magnetic order in a metal."], "structure": {"cell": {"a": 14.242, "b": 4.446, "c": 18.106}, "sites": [["Eu", "4c", 0.0885, 0.25, 0.1539], ["Eu", "4c", 0.2913, 0.25, 0.987], ["Eu", "4c", 0.3635, 0.25, 0.1924], ["Mg", "4c", 0.0218, 0.25, 0.4396], ["Mg", "4c", 0.0534, 0.25, 0.9571], ["Mg", "4c", 0.266, 0.25, 0.7728], ["Mg", "4c", 0.3362, 0.25, 0.3722], ["Mg", "4c", 0.4635, 0.25, 0.8117], ["Si", "4c", 0.0798, 0.25, 0.8099], ["Si", "4c", 0.092, 0.25, 0.5759], ["Si", "4c", 0.1495, 0.25, 0.3274], ["Si", "4c", 0.2537, 0.25, 0.6169], ["Si", "4c", 0.3661, 0.25, 0.5197]], "relaxed_in": "r²SCAN", "starting_structure": "a calculated one from the Materials Project"}, "values": {"filled_shells": {"Eu 5d": {"electrons_per_atom": 1.9, "centre_eV": -3.15, "lower_mark_eV": -8.2, "upper_mark_eV": -0.7}, "Eu 4f": {"electrons_per_atom": 6.9, "centre_eV": -0.46, "lower_mark_eV": -0.6, "upper_mark_eV": -0.4}, "Si 3p": {"electrons_per_atom": 3.6, "centre_eV": -2.76, "lower_mark_eV": -5.1, "upper_mark_eV": -1.2}}, "states_at_the_fermi_level_per_eV_per_atom": 0.14, "mean_states_per_eV_per_atom_in_ranges_from_the_fermi_level": {"−1.5 to 0 eV": 1.28, "−0.3 to 0 eV": 0.28, "0 to 0.3 eV": 0.27, "0 to 1.5 eV": 0.42}, "shares_at_the_fermi_level_percent": {"Eu 5d": 35, "Si 3p": 26, "Eu 4f": 22, "the rest": 17}, "states_at_the_fermi_level_per_eV_per_atom_of_its_element": {"Eu 5d": 0.21, "Eu 4f": 0.13, "Si 3p": 0.095}}, "ground_state": {"method": "r²SCAN", "program": "our DFT code", "energy_above_hull_meV_per_atom": 0, "magnetic_order": "ferromagnetic"}, "notes_on_the_results": {"notes": ["Within 1.5 eV of the Fermi level the density of states, per eV and atom and averaged over about 0.1 eV, is highest (6.36) at −0.45 eV. It stays above half of that from −0.58 to −0.33 eV. Within 1.5 eV of the Fermi level it is lowest (0.14) at the Fermi level."]}, "run_times": {"this_property": ["Our DFT code, r²SCAN single point with density of states (52 atoms, 72 k-points, 300-point k-mesh for the density of states, spin-polarised): 16 min on 16 vCPUs (AMD EPYC)."]}}